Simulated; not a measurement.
{"formula": "ScPO4", "space_group": "I4_1/amd", "property": "the optical frequencies, with the atoms that move in each", "method": {"name": "lattice dynamics at Γ, starting from the crystal as relaxed in B3LYP", "program": "our DFT code", "run_in": "B3LYP", "as_run": ["Our DFT code calculated the vibrations at Γ by perturbation theory in B3LYP, for the relaxed crystal."], "in_general": "The harmonic frequencies at the zone centre of the primitive cell are calculated in the ground state's own method and magnetic order, for a metal or an insulator. They leave out the longitudinal shift, anharmonicity and the rest of the zone, so they can't show that a crystal is stable. Against 15 or more crystals' measurements, r²SCAN's and HSE06's highest frequency was typically 2 or 3% off, more if soft. Our DFT code gives the force constants, or VASP the forces on displaced atoms, from which our own scripts take them. The scripts impose the crystal's symmetry and the acoustic sum rule, and find the modes."}, "notes": ["Our DFT code calculated the vibrations at Γ by perturbation theory in B3LYP, for the relaxed crystal."], "values": {"lowest_optical_vibration_at_Γ_in_cm⁻¹": 140, "highest_vibration_at_Γ_without_the_longitudinal_shift_in_cm⁻¹": 1069}, "structure": {"origin_choice": 2, "cell": {"a": 6.643, "c": 5.82}, "sites": [["Sc", "4a", 0, 0.75, 0.125], ["P", "4b", 0, 0.25, 0.375], ["O", "16h", 0, 0.0713, 0.2067]], "relaxed_in": "B3LYP", "starting_structure": "a measured one from the Crystallography Open Database"}, "notes_on_the_results": {"notes": ["Optical vibrations at Γ in cm⁻¹, each with the element that has the largest share of its kinetic energy: 140 (100% O), 189 (×2, 89% O), 227 (×2, 51% Sc), 233 (89% Sc), 254 (×2, 67% Sc), 263 (100% O), 304 (×2, 45% O), 313 (60% Sc), 326 (100% O), 338 (65% O), 346 (×2, 100% O), 437 (100% O), 474 (100% O), 507 (×2, 72% O), 563 (100% O), 591 (×2, 78% O), 643 (60% O), 667 (69% O), 975 (×2, 58% O), 990 (100% O), 1012 (100% O), 1025 (×2, 59% O), 1061 (55% O), 1069 (62% O). In a polar crystal these are the transverse frequencies.", "Each element's frequency in cm⁻¹, if one of its atoms moved in every primitive cell, all in step, with the other atoms held, as a root mean square over sites and directions: Sc 265, P 731 and O 600. The root mean square of all the frequencies at Γ, with the three acoustic ones as zero, is 584 cm⁻¹."]}, "run_times": {"this_calculation": ["Our DFT code, B3LYP DFPT Γ-point phonons with their ground state (12 atoms, 4×4×4 k-mesh): 5.4 min on 16 vCPUs (Intel Xeon)."]}}